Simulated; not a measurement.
{"formula": "Fe5Ge3", "space_group": "Cmcm", "property": "orbital make-up of the electronic states", "method": {"name": "r²SCAN, with Löwdin's projections of the states", "program": "our DFT code", "known_error": "In our tests on 61 crystals, our DFT code and VASP agreed within 0.05 eV on a centre and 1 point on a share nine times in ten, but another choice of orbitals often changes a share by 10 to 60% of itself, and typically moves a centre by 0.1 eV, or by 0.3 for an early metal's d and 0.7 for a metal's p."}, "notes": ["Our DFT code projects the states on free atoms' orbitals, made orthogonal by Löwdin's method, and our own script averages over energy, so counts and shares are approximate.", "A shell's centre is the mean energy of the middle 80% of its filled states, over all its element's atoms, and its marks are the means around their 10% and 90% points. Its count includes its share of the bonds, so a formally empty shell has one too.", "Energies are from the Fermi level, and states are counted down to −12 eV, or −17 for Ge 4s and Ge 4p. A shell may have gaps between its marks, so its centre is a mean and needn't be a level. Weight in a distant band can pull a mark far out, and the centre too.", "Densities of states are of both spins, and are converged to about 5%, except beside narrow peaks and in dips. Those at the Fermi level are averaged over about 0.1 eV, so beside a steep edge they take in its tail.", "The rest of the states lies in shells that aren't named, such as most elements' outer s, or in no orbital, as between the atoms. Most metals' empty p shells aren't projected on, so their neighbours' counts and shares take in part of that weight.", "The remaining notes are on the crystal's structure and ground state.", "r²SCAN puts the magnetic metals Cr, Fe and Co too low in energy beside many of their compounds, so one that has been made can seem unstable, most of all where that element is among its competing phases.", "r²SCAN can give a metal moments that are too large, or that the real one lacks, and can choose the wrong order."], "caution": "The crystal's structure or ground state is in some doubt; see the notes after the results.", "values": {"filled_shells": {"Fe 3d": {"electrons_per_atom": 6.8, "centre_eV": -2.84, "lower_mark_eV": -4.9, "upper_mark_eV": -0.8}, "Ge 4s": {"electrons_per_atom": 1.4, "centre_eV": -10.01, "lower_mark_eV": -12.3, "upper_mark_eV": -4.8}, "Ge 4p": {"electrons_per_atom": 3.2, "centre_eV": -4.63, "lower_mark_eV": -8.2, "upper_mark_eV": -1.7}}, "states_at_the_fermi_level_per_eV_per_atom": 0.53, "mean_states_per_eV_per_atom_in_ranges_from_the_fermi_level": {"−1.5 to 0 eV": 0.65, "−0.3 to 0 eV": 0.54, "0 to 0.3 eV": 0.44, "0 to 1.5 eV": 0.79}, "shares_at_the_fermi_level_percent": {"Fe 3d": 83, "Ge 4p": 10, "Ge 4s": 2, "the rest": 5}, "states_at_the_fermi_level_per_eV_per_atom_of_its_element": {"Fe 3d": 0.7, "Ge 4s": 0.022, "Ge 4p": 0.15}}, "structure": {"cell": {"a": 11.969, "b": 7.127, "c": 4.799}, "sites": [["Fe", "4c", 0, 0.2392, 0.25], ["Fe", "8e", 0.3293, 0, 0], ["Fe", "8g", 0.1004, 0.8966, 0.25], ["Ge", "4c", 0, 0.5973, 0.25], ["Ge", "8g", 0.1979, 0.2016, 0.25]], "relaxed_in": "r²SCAN", "starting_structure": "a guess, made by putting other elements into another crystal's structure, and relaxing or resizing it with learned potentials"}, "ground_state": {"method": "r²SCAN", "program": "our DFT code", "energy_above_hull_meV_per_atom": 120, "magnetic_order": "antiferromagnetic", "kind_of_order_is_decided_in_this_method": false}, "notes_on_the_results": {"notes": ["Within 1.5 eV of the Fermi level the density of states, per eV and atom and averaged over about 0.1 eV, is highest (1.24) at the upper end of that range. Within 1.5 eV of the Fermi level it is lowest (0.41) at +0.15 eV.", "The remaining notes are on the crystal's structure and ground state.", "The crystal's relaxation began in space group P6_3/mcm with 16 atoms in the primitive cell, and didn't keep that symmetry.", "Another structure of this formula, one built by analogy with a form of Ni₅Ge₃, in space group C2/c, lies 60 meV per atom below the crystal.", "The magnetic order is undecided, since the lowest states are too close to rank with confidence.", "Against the structure on which the magnetic orders were first compared, the lowest one's relaxation strains the crystal by up to 2.0% and shifts atoms by up to 0.22 Å."]}, "run_times": {"this_property": ["Our DFT code, r²SCAN single point with density of states (32 atoms, 120 k-points, 756-point k-mesh for the density of states, spin-polarised): 12 min on 16 vCPUs (AMD EPYC)."]}}